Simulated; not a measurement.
{"formula": "MnAgZn2", "space_group": "P4/mmm", "property": "plasma frequency and Fermi velocity", "method": {"name": "r²SCAN", "program": "The DFT code and BoltzTraP2 26.3.1", "known_error": "In our tests on 28 metals, its plasma frequencies missed the measured ones by 13% in the median and were mostly too high, most of all in the magnets Fe and FeSn, at 1.7 and 2.6 times the measured."}, "notes": ["BoltzTraP2 interpolated the bands from 180 irreducible k-points. The sums over the Fermi surface are at 300 K, without spin–orbit coupling. The plasma frequency is Drude's, unscreened. All electrons are taken to have one mean free path λ, which isn't calculated. Correlations that make electrons heavier are left out.", "These are the figures of the magnetic order that is given, and can change much with that order.", "The remaining notes are on the crystal's structure and ground state.", "r²SCAN can give a metal moments that are too large, or that the real one lacks, and can choose the wrong order."], "structure": {"cell": {"a": 2.85, "c": 7.378}, "sites": [["Mn", "1a", 0, 0, 0], ["Ag", "1b", 0, 0, 0.5], ["Zn", "2h", 0.5, 0.5, 0.2428]], "relaxed_in": "r²SCAN", "starting_structure": "a calculated one from the Alexandria database"}, "values": {"plasma_frequency_eV": 5.71, "rms_fermi_velocity_1e5_m_per_s": 7.18, "resistivity_times_mean_free_path_1e-16_ohm_m2": 11.8, "lowest_plasma_frequency_eV": 5.67, "highest_plasma_frequency_eV": 5.78, "resistivity_times_mean_free_path_along_best_axis_1e-16_ohm_m2": 11.6, "resistivity_times_mean_free_path_along_worst_axis_1e-16_ohm_m2": 12.4}, "ground_state": {"method": "r²SCAN", "program": "dft", "energy_above_hull_meV_per_atom": 25, "magnetic_order": "antiferromagnetic"}, "notes_on_the_results": {"notes": ["The plasma frequency is 5.67 eV in the ab plane and 5.78 along c, with a root mean square of 5.71. On their own k-mesh, these sums have 0.36 states per eV and atom at the Fermi level.", "The resistivity times λ is 11.6 × 10⁻¹⁶ Ω m² in the ab plane and 12.4 along c, with a harmonic mean of 11.8."]}, "run_times": {"this_property": ["r²SCAN single point with band energies, 3 runs (8 atoms, 2,312 k-points, spin-polarised): from 33 s (bands at 77 k-points) to 51 s (bands at 320 k-points) on 16 vCPUs (Intel Xeon), summing to 2.0 min.", "BoltzTraP2, band interpolation and Boltzmann transport, 2 runs (8 atoms, 14 bands): 20 s (180 irreducible k-points) and 43 s (77 irreducible k-points) on 4 vCPUs (Intel Xeon).", "Together these used 36 vCPU-minutes."]}}